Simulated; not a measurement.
{"step": "CHC* → CH* + C*", "face": "C54-TiSi₂(131)", "about": "Part of a network of reactions for the thermal atomic layer deposition of TiSi2 on itself. The slab was cut from the crystal at rev-vdW-DF2's lattice (a = 4.805, b = 8.267, c = 8.541 Å), and is 7.5 Å thick, with its lowest 50% of atoms held and Si and Ti outermost. In rev-vdW-DF2 its surface energy is 10% above that of the lowest face that was tried, (111), at chemical potentials midway between those of the film's equilibria with its two neighbouring solids. In rev-vdW-DF2's tests of this slab with Cl, CO and an adatom, a finer k-mesh than the energies' moved an energy of adsorption by up to 0.01 eV (0.8%), a wider cell (where the site was the same) by 0.008 eV (0.5%), and more held layers by 0.01 eV (0.7%), where the percentages are of those energies' mean size. By rev-vdW-DF2's static energies this ending would take up more Si even at the film's Si-poor limit, so a lone fragment here binds to a face that would probably be partly covered. The film is taken to be this form of the crystal, though it may grow in another, or be amorphous.", "method": "Plane-wave PAW DFT in our DFT code. rev-vdW-DF2 made the structures and vibrations, from starts that learned potentials proposed, and r²SCAN+rVV10, optB88-vdW and RPBE are single points on those structures. optB88-vdW is close kin to rev-vdW-DF2, so their agreement shows little, and RPBE has no dispersion, so it binds large fragments too weakly. A star marks what is adsorbed. Each fragment is alone in its cell on a clean face, where a film that grows is crowded and rough. Energies are electronic, with no zero-point energy unless they say so. The slab is Ti24Si48, with its lowest 36 atoms held, in a cell of 1.11 nm² by 22.5 Å, with a dipole correction. Its k-mesh is 2×2 shifted for structures and 3×3 shifted for energies, which are extrapolated from a Gaussian smearing of 0.2 eV. Each energy had a search for lower electronic states. rev-vdW-DF2's also tested for a magnet, and the other methods have spin only where it found one. Wavenumbers are with the slab held still, so by the reduced mass the stretch of a bond to one of its atoms is too low, by up to about half where that atom is much the lighter. Reactants and products are each at their lowest found, and apart, from runs that aren't among those timed here. Atoms count as bonded within 1.22 times the sum of their covalent radii plus 0.1 Å, and hollows of different stacking aren't told apart.", "search": "The learned potential PET-MAD began 18 scans and 40 guesses with the bonds half made, and refined the lowest, which it also tried at 24 other places. Another learned potential climbed from 32 copies of the lowest tops. DFT tried 3 of the lowest paths, and a lower one may exist. Moves between sites and conformers are taken to be faster than the step. One calculator jumped between all these structures, which is the likely cause of any warning on its trajectory's energy.", "known_errors": ["Against 15 barriers of small molecules on Ru, Rh, Ir and NiAl, derived from measurements (three are those of functionals that match molecular beams, one of them RPBE), the mean absolute error was 0.41 eV (46% of the mean size) in rev-vdW-DF2, 0.50 (55%) in r²SCAN+rVV10, 0.35 (39%) in optB88-vdW and 0.16 (18%) in RPBE. On average rev-vdW-DF2 put the 7 from the gas 0.56 eV (77%) too low, the 5 splittings on the surface 0.29 eV (31%) too low and the 3 recombinations 0.28 eV (22%) too high. In rev-vdW-DF2, 29 differences between them of over 0.2 eV (0.87 on average) were 58% off, and 86% had the right sign. So rev-vdW-DF2 missed our pass mark (0.2 eV and 25%, with differences under 50% off and 85% right in sign). RPBE met it. Trends between faces are barely tested. No measured case had a halogen, a precursor or a large ligand, or was on Mo or a silicide.", "A random 162 steps were searched again on PET-MAD alone, about three times as hard and from another seed. In rev-vdW-DF2 its top was over 0.1 eV lower (about 14% of a typical barrier) in 24, and that much higher in 11. Only 10 of the lower ones were converged saddles that lead to the products, and those were at most 0.5 eV lower.", "As a test of the program alone, VASP made r²SCAN+rVV10 single points on the same structures for 1099 steps of smaller fragments without spin. Its barriers differed from our DFT code's by a mean 0.004 eV (0.6% of their mean size), and by at most 0.03."], "outcome": "The top is a saddle that was converged on DFT's forces, with a negative curvature along its mode. DFT relaxations from its two sides gave the structures before and after it. Those could stop at 0.05 eV/Å, so either may be a shelf and no true minimum.", "top_above_the_reactants_eV": {"rev-vdW-DF2": 1.41, "r²SCAN+rVV10": 1.41, "optB88-vdW": 1.34, "RPBE": 1.37, "range": "0.07 eV, 5% of their mean size (0.07 eV without RPBE)"}, "reaction_energy_eV": {"rev-vdW-DF2": 0.12, "r²SCAN+rVV10": -0.07, "optB88-vdW": -0.09, "RPBE": 0.2, "range": "0.29 eV, 242% of their mean size (0.21 eV without RPBE)", "signs": "differ"}, "rates": {"about": "By transition-state theory, at kT/h over the highest in free energy of the top and the two sides, with no tunnelling, diffusion or count of equivalent paths. Where two fragments meet, a constant is per site, and is to be multiplied by both coverages. The adsorbate's atoms vibrate harmonically on a rigid slab, with imaginary modes and those under 50 cm⁻¹ raised to that, which understates the entropy of what is loosely bound.", "°C": [200, 300, 400], "forward": {"rev-vdW-DF2_zero_point_change_to_the_top_eV": -0.05, "rev-vdW-DF2_prefactor_over_the_top_at_300_°C_per_s": "6.9e+12", "log10_rate_constant_per_s": {"rev-vdW-DF2": [-1.7, 0.9, 2.7], "r²SCAN+rVV10": [-1.7, 0.9, 2.7], "optB88-vdW": [-0.9, 1.5, 3.2], "RPBE": [-1.3, 1.2, 3.0], "range": [0.8, 0.6, 0.5], "range_without_RPBE": [0.8, 0.6, 0.5]}}, "backward": {"rev-vdW-DF2_zero_point_change_to_the_top_eV": -0.05, "rev-vdW-DF2_prefactor_over_the_top_at_300_°C_per_s": "7.3e+12", "log10_rate_constant_per_s": {"rev-vdW-DF2": [-0.4, 1.9, 3.6], "r²SCAN+rVV10": [-2.4, 0.3, 2.2], "optB88-vdW": [-1.9, 0.7, 2.6], "RPBE": [0.8, 3.0, 4.5], "range": [3.2, 2.7, 2.3], "range_without_RPBE": [2.0, 1.6, 1.4]}}}, "in_rev-vdW-DF2": {"apart": {"CHC*": "C to 2 Si and 1 Ti; C to 1 Si and 1 Ti", "CH*": "C to 2 Si and 2 Ti", "C*": "C to 2 Si and 2 Ti"}, "along_the_path": {"before": {"eV_against_the_top_on_the_structures_mesh": -0.73, "parting_C1–C2_Å": 1.52, "bonded": "C to 2 Si and 2 Ti; C to 1 Si and 2 Ti"}, "top": {"eV_against_the_top_on_the_structures_mesh": 0.0, "parting_C1–C2_Å": 2.24, "bonded": "C to 2 Si and 2 Ti; C to 1 Si and 2 Ti"}, "after": {"eV_against_the_top_on_the_structures_mesh": -0.97, "parting_C1–C2_Å": 3.23, "bonded": "C to 2 Si and 2 Ti; C to 1 Si and 2 Ti"}}, "at_the_top": {"bonds_to_the_slab_Å": {"C1–Si(s)": [1.81, 1.94], "C1–Ti(s)": [2.18, 2.47], "C2–Si(s)": [1.87], "C2–Ti(s)": [2.13, 2.17]}, "own_bonds_Å": {"C2–H3": 1.1}, "bader_charge_e": -3.07, "bader_charges_e": {"C1": -1.85, "C2": -1.29, "H3": 0.07}, "work_function_eV": {"clean": 4.38, "with_it": 4.39}, "d_band_centre_of_the_bonded_atoms_when_clean_eV": 1.14, "largest_move_of_a_slab_atom_Å": 0.63, "wavenumbers_cm-1": "299i 268 401 418 546 626 696 739 3001", "structure_Å": "C1 0.00 0.00 0.45; C2 -1.20 -1.80 1.04; H3 -1.15 -1.75 2.14; Si(s) -0.52 1.11 -0.88; Ti(s) 1.92 -0.01 -0.57; Ti(s) -2.39 -0.39 -0.03; Si(s) 0.45 -1.86 0.16; Ti(s) -1.63 -3.23 -0.54"}}, "notes_on_the_results": {"doubts": ["C* moves an atom of the slab by 0.88 Å, so it doesn't simply lie on the face as that was cut."]}, "run_times": ["a search for a fragment's poses with the learned potential PET-MAD (75 atoms): 170 s on 16 vCPUs (AMD EPYC).", "a search for a step's saddles with the learned potential PET-MAD (75 atoms): 359 s on 16 vCPUs (Intel Xeon).", "rev-vdW-DF2 search for a saddle and its ends in our DFT code, with the learned potential PET-MAD choosing the steps, 2 runs (75 atoms): 279 to 973 s each on 16 vCPUs (Intel Xeon).", "rev-vdW-DF2 relaxation of a slab in our DFT code (72 atoms): 31 s on 16 vCPUs (AMD EPYC).", "rev-vdW-DF2 single point on a slab in our DFT code, with a search for lower electronic states, 3 runs (72 to 75 atoms): 17 to 183 s each on 16 vCPUs (AMD EPYC, Intel Xeon).", "r²SCAN+rVV10 single point on a slab in our DFT code, with a search for lower electronic states, 2 runs (72 to 75 atoms): 97 to 99 s each on 16 vCPUs (AMD EPYC).", "optB88-vdW single point on a slab in our DFT code, with a search for lower electronic states, 2 runs (72 to 75 atoms): 41 to 70 s each on 16 vCPUs (AMD EPYC, Intel Xeon).", "RPBE single point on a slab in our DFT code, with a search for lower electronic states, 2 runs (72 to 75 atoms): 38 to 59 s each on 16 vCPUs (Intel Xeon).", "searches for saddles and their ends with a learned potential, and not DFT (75 atoms): 14 s on one shared H100.", "rev-vdW-DF2 force constants of an adsorbate by finite differences in our DFT code (75 atoms): 290 s on 16 vCPUs (Intel Xeon)."]}